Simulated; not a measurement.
{"formula": "Pd6AuSn", "space_group": "P4/mmm", "property": "relaxed structure and formation energy", "method": {"name": "r²SCAN", "program": "dft", "known_error": "On alloys and other crystals with few anions or none in our tests, it missed measured formation enthalpies by 0.05 eV per atom and volumes by 1.5% on average. Its competing phases and elements may have used any of our builds. Put on one zero, their energies agreed within 0.13 meV per atom in nine of ten, but about one magnetic run in fifty ended in another state."}, "notes": ["A learned potential took the relaxation's first steps, and DFT finished it. No distortion of lower symmetry was looked for, except any that an order of spins or orbitals brings, so the crystal may be unstable against one.", "The values with spin–orbit coupling rest on a further run, with no atom moved. All the others leave it out.", "The hull is built from a list of measured and predicted phases of these elements, in the same method. Most of those were relaxed by a learned potential and then loosely by DFT, which in a few left the potential's cell as it was.", "In our tests the cohesive energies of 22 transition metals missed by 0.4 eV per atom on average, and a compound carries its elements' errors in proportion.", "The states at the Fermi level are averaged over about 0.1 eV.", "A label such as Pd1 counts that element's sites, in the structure's order.", "The formation energy is relative to fcc Pd (ferromagnetic in r²SCAN, unlike the real metal; the moments lower that metal by about 10 meV per Pd atom), fcc Au and grey Sn.", "r²SCAN puts grey tin, the reference for Sn, about 0.1 eV per atom too far below white tin, the metal (against the real difference in Mehl et al., arXiv:2010.07168). So a metal's formation energy can be about 0.1 eV too high for each Sn atom, as our fit to measured intermetallics also finds, with a wide scatter. That changes its energy above the hull only where elemental Sn is a competing phase."], "values": {"formation_energy_eV_per_atom": -0.28, "energy_above_hull_meV_per_atom": 18, "cohesive_energy_eV_per_atom": 4.19, "band_gap_eV": 0.0, "states_at_fermi_level_per_eV_per_atom": 0.69, "unenhanced_sommerfeld_coefficient_mJ_per_K2_per_mol_of_atoms": 1.62, "density_g_per_cm3": 12.56, "volume_Å3_per_atom": 15.77, "magnetic_order": "none", "formation_energy_with_spin_orbit_eV_per_atom": -0.28, "band_gap_with_spin_orbit_eV": 0.0, "states_at_fermi_level_with_spin_orbit_per_eV_per_atom": 0.69, "dimensions_of_bonding": 3, "is_polar": false, "nearest_neighbours_Å": {"Pd–Pd": 2.78, "Pd–Sn": 2.78, "Pd–Au": 2.81}, "neighbours": {"Pd1": "8 Pd at 2.81 Å and 4 Au at 2.86 Å [cuboctahedron]", "Pd2": "8 Pd at 2.78 Å and 4 Sn at 2.86 Å [cuboctahedron]", "Pd3": "8 Pd (2 at 2.78, 2 at 2.81 and 4 at 2.86 Å), 2 Sn at 2.78 Å and 2 Au at 2.81 Å [cuboctahedron]", "Au": "12 Pd (8 at 2.81 and 4 at 2.86 Å) [cuboctahedron]", "Sn": "12 Pd (8 at 2.78 and 4 at 2.86 Å) [cuboctahedron]"}, "shortest_distances_of_other_pairs_Å": {"Au–Sn": 3.85}, "lowest_mixture_of_other_formulas": [{"formula": "Pd8Au2Sn", "space_group": "C2/m", "share_of_atoms": 0.688, "formation_energy_eV_per_atom": -0.246, "structure_is_by_analogy": true}, {"formula": "Pd5Sn", "space_group": "Cmme", "share_of_atoms": 0.188, "formation_energy_eV_per_atom": -0.353, "structure_is_by_analogy": true}, {"formula": "Pd3Sn", "space_group": "Pm-3m", "share_of_atoms": 0.125, "formation_energy_eV_per_atom": -0.5, "structure_is_from": "the Materials Project"}], "energy_above_that_mixture_meV_per_atom": 18}, "structure": {"cell": {"a": 4.046, "c": 7.705}, "sites": [["Pd", "1a", 0, 0, 0], ["Pd", "1b", 0, 0, 0.5], ["Pd", "4i", 0, 0.5, 0.2526], ["Au", "1c", 0.5, 0.5, 0], ["Sn", "1d", 0.5, 0.5, 0.5]], "relaxed_in": "r²SCAN", "before_relaxation": {"source": "a calculated one from the Alexandria database", "space_group": "P4/mmm", "cell": {"a": 4.049, "c": 7.917}, "sites": [["Pd", "1a", 0, 0, 0], ["Pd", "1b", 0, 0, 0.5], ["Pd", "4i", 0, 0.5, 0.2522], ["Au", "1c", 0.5, 0.5, 0], ["Sn", "1d", 0.5, 0.5, 0.5]]}}, "notes_on_the_results": {"notes": ["Another structure of this formula, one built by analogy with a form of Pd₆AuCd, in space group C2/m, lies 18 meV per atom below the crystal. That structure has a formation energy of −0.298 eV per atom and 15.7 Å³ per atom, and is listed with 8 atoms in its primitive cell. On its own mesh of k-points, that structure's gap is zero in r²SCAN.", "The relaxed crystal is itself among the listed phases, one from Alexandria.", "No lower state came from starting with parallel or opposed spins."]}, "run_times": {"relaxation_and_ground_state": ["The learned potential PET-MAD, first guess at the structure, which DFT may not use (8 atoms): 9 s on 4 vCPUs (Intel Xeon).", "r²SCAN single point, 10 runs: from 6 s (8 atoms, 294 k-points, light settings) to 33 s (16 atoms, 144 k-points, spin-polarised, light settings) on 4 vCPUs, summing to 2.3 min.", "r²SCAN single point, 2 runs (16 atoms, 144 k-points, spin-polarised, light settings): 9 to 16 s each on 16 vCPUs (AMD EPYC).", "r²SCAN relaxation (8 atoms, 294 k-points, 6 steps): 18 s on 4 vCPUs (AMD EPYC).", "r²SCAN relaxation (8 atoms, 720 k-points, 5 steps): 11 s on 16 vCPUs (AMD EPYC).", "r²SCAN single point with band energies (8 atoms, 384 k-points, bands at 160 k-points): 17 s on 4 vCPUs (AMD EPYC).", "r²SCAN single point with density of states (8 atoms, 144 k-points, 1,152-point k-mesh for the density of states): 15 s on 4 vCPUs (Intel Xeon).", "r²SCAN+SOC single point with density of states (8 atoms, 144 k-points, 1,152-point k-mesh for the density of states): 14 s on 16 vCPUs (AMD EPYC).", "Together these used 27 vCPU-minutes."]}}